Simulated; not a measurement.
{"formula": "NaLiNpS3", "space_group": "P2_1/m", "property": "electric field gradients and quadrupole couplings", "method": {"name": "r²SCAN", "program": "dft", "known_error": "In our tests on 74 crystals, none a known magnet or with a U, 83 quadrupole couplings lay typically 10% from the measured ones, but small ones can be far off, and in four salts with nearly degenerate d orbitals Fe's Mössbauer splittings were mostly 1.6 to 3 times too large."}, "notes": ["The gradients are for atoms at rest. Vzz is the tensor's principal value of largest size. A coupling is the size of eQVzz/h, for the isotope's tabulated quadrupole moment Q (Stone, IAEA, INDC(NDS)-0833, 2021). A site's number counts its element's sites in the structure's order.", "Spin–orbit coupling is left out, which can move the gradients at and beside Np. In our tests it moved some heavy elements' by next to nothing, and Bi's in Bi₂Se₃ by over half.", "The gradients are those of the magnetic state, whose order, uneven filling of the orbitals or slight distortion can give a site a gradient or an asymmetry that the structure's symmetry forbids. Where it makes a site's atoms differ, the largest is given. An NQR line leaves out the hyperfine field of that order, which would split it.", "The remaining notes are on the crystal's structure and ground state.", "A partly filled 5f shell has several states in r²SCAN, and a calculation can end in one that is up to 0.1 eV per atom above the lowest, with another gap and another ranking of the magnetic orders.", "The ground state's moments on neptunium are the spins alone, without the orbital moments that spin–orbit coupling brings. The real moments on neptunium, and their order, may be quite different, or they may vanish.", "r²SCAN puts the filled 5f levels of neptunium too high and the empty ones too low, so the real gap may be much wider than r²SCAN's.", "With spin–orbit coupling a gap in r²SCAN is usually too narrow, so it needn't be nearer the real one than the gap without.", "r²SCAN can choose the wrong magnetic order, or give one to a crystal that really has none."], "caution": "Some of these results are doubtful; see the notes after them.", "values": {"sites": {"Na": {"Vzz_1e21_V_per_m2": 0.25, "asymmetry": 0.85, "Vzz_axis": "at 58° to its shortest bond (to S)", "isotope": "23Na", "quadrupole_coupling_size_MHz": 0.623, "highest_NQR_line_MHz": 0.347}, "Li": {"Vzz_1e21_V_per_m2": 0.067, "asymmetry": 0.1, "isotope": "7Li", "quadrupole_coupling_size_MHz": 0.064, "highest_NQR_line_MHz": 0.032}, "Np": {"Vzz_1e21_V_per_m2": null}, "S1": {"Vzz_1e21_V_per_m2": -0.53, "asymmetry": 0.0, "isotope": "33S", "quadrupole_coupling_size_MHz": 0.894, "highest_NQR_line_MHz": 0.447}, "S2": {"Vzz_1e21_V_per_m2": -0.78, "asymmetry": 0.67, "isotope": "33S", "quadrupole_coupling_size_MHz": 1.31, "highest_NQR_line_MHz": 0.705}, "S3": {"Vzz_1e21_V_per_m2": -0.86, "asymmetry": 0.44, "isotope": "33S", "quadrupole_coupling_size_MHz": 1.44, "highest_NQR_line_MHz": 0.742}}}, "structure": {"cell": {"a": 6.891, "b": 4.029, "c": 9.469, "beta": 92.88}, "sites": [["Na", "2e", 0.0895, 0.25, 0.1792], ["Li", "2e", 0.7969, 0.25, 0.4755], ["Np", "2e", 0.4042, 0.25, 0.8146], ["S", "2e", 0.0835, 0.25, 0.6619], ["S", "2e", 0.4506, 0.25, 0.3312], ["S", "2e", 0.7243, 0.25, 0.0083]], "relaxed_in": "r²SCAN", "starting_structure": "a calculated one from the Alexandria database"}, "ground_state": {"method": "r²SCAN", "program": "dft", "energy_above_hull_meV_per_atom": 33, "magnetic_order": "antiferromagnetic"}, "notes_on_the_results": {"notes": ["In 10²¹ V/m², Vzz comes out as +12.7 (asymmetry 0.61) at Np. That isn't given as a value, since the f shell may be partly filled, and this calculation can't be relied on for which of its orbitals are filled.", "Where the asymmetry is near 1, Vzz's sign and axis say little."]}, "run_times": {"this_property": ["r²SCAN single point with electric field gradients (24 atoms, 80 k-points, spin-polarised): 87 s on 16 vCPUs (Intel Xeon)."]}}